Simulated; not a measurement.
{"formula": "Pd3Ag", "space_group": "Pm-3m", "property": "relaxed structure and formation energy", "method": {"name": "r²SCAN", "program": "dft", "known_error": "On alloys and other crystals with few anions or none in our tests, it missed measured formation enthalpies by 0.05 eV per atom and volumes by 1.5% on average. Its competing phases and elements may have used any of our builds. Put on one zero, their energies agreed within 0.13 meV per atom in nine of ten, but about one magnetic run in fifty ended in another state."}, "notes": ["A learned potential took the relaxation's first steps, and DFT finished it. No distortion of lower symmetry was looked for, except any that an order of spins or orbitals brings, so the crystal may be unstable against one.", "The hull is built from a list of measured and predicted phases of these elements, in the same method. Most of those were relaxed by a learned potential and then loosely by DFT, which in a few left the potential's cell as it was.", "In our tests the cohesive energies of 22 transition metals missed by 0.4 eV per atom on average, and a compound carries its elements' errors in proportion.", "The states at the Fermi level are averaged over about 0.1 eV.", "The formation energy is relative to fcc Pd (ferromagnetic in r²SCAN, unlike the real metal; the moments lower that metal by about 10 meV per Pd atom) and fcc Ag."], "caution": "Some of these results are doubtful; see the notes after them.", "structure": {"cell": {"a": 3.953}, "sites": [["Pd", "3c", 0, 0.5, 0.5], ["Ag", "1a", 0, 0, 0]], "relaxed_in": "r²SCAN", "before_relaxation": {"source": "a calculated one from the Alexandria database", "space_group": "Pm-3m", "cell": {"a": 3.994}, "sites": [["Pd", "3c", 0, 0.5, 0.5], ["Ag", "1a", 0, 0, 0]]}}, "values": {"formation_energy_eV_per_atom": -0.028, "energy_above_hull_meV_per_atom": 10, "cohesive_energy_eV_per_atom": 3.82, "band_gap_eV": 0.0, "states_at_fermi_level_per_eV_per_atom": 0.96, "unenhanced_sommerfeld_coefficient_mJ_per_K2_per_mol_of_atoms": 2.26, "density_g_per_cm3": 11.48, "volume_Å3_per_atom": 15.45, "magnetic_order": "ferromagnetic", "kind_of_order_is_decided_in_this_method": false, "dimensions_of_bonding": 3, "is_polar": false, "nearest_neighbours_Å": {"Pd–Ag": 2.8, "Pd–Pd": 2.8}, "neighbours": {"Pd": "8 Pd at 2.80 Å and 4 Ag at 2.80 Å [cuboctahedron]", "Ag": "12 Pd at 2.80 Å [cuboctahedron]"}, "shortest_distances_of_other_pairs_Å": {"Ag–Ag": 3.95}, "lowest_mixture_of_other_formulas": [{"formula": "PdAg", "space_group": "R-3m", "share_of_atoms": 0.5, "formation_energy_eV_per_atom": -0.076, "structure_is_from": "the Materials Project"}, {"formula": "Pd", "share_of_atoms": 0.5}], "energy_above_that_mixture_meV_per_atom": 10}, "notes_on_the_results": {"notes": ["Learned potentials relaxed some other structures of this formula and put them higher, and DFT didn't calculate them, so one may still be lower. The nearest is in space group I4/mmm, and is estimated to lie about 10 meV per atom higher.", "The relaxed crystal is itself among the listed phases, one built by analogy with a form of Pd₃Au.", "The magnetic order is undecided, since the lowest states are too close to rank with confidence. DFT often gives a metal weak moments that the real one lacks, so this one's may not be real."]}, "run_times": {"relaxation_and_ground_state": ["The learned potential PET-MAD, first guess at the structure, which DFT may not use (4 atoms): 14 s on 4 vCPUs (AMD EPYC).", "r²SCAN single point, 8 runs: from 4 s (4 atoms, 686 k-points, light settings) to 47 s (8 atoms, 432 k-points, spin-polarised, light settings) on 4 vCPUs (AMD EPYC), summing to 2.2 min.", "r²SCAN relaxation, 2 runs (4 atoms): 9 s (686 k-points, spin-polarised, 4 steps) and 15 s (3,456 k-points, 5 steps) on 4 vCPUs (AMD EPYC).", "r²SCAN relaxation (4 atoms, 3,456 k-points, spin-polarised, 4 steps): 11 s on 16 vCPUs (AMD EPYC).", "r²SCAN single point with band energies (4 atoms, 3,456 k-points, bands at 140 k-points, spin-polarised): 19 s on 4 vCPUs (AMD EPYC).", "Together these used 16 vCPU-minutes."]}}